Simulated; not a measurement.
{"formula": "TmFe2Si2", "space_group": "I4/mmm", "property": "surface energy and work function", "of": {"face": "(0 0 1)", "terminations": ["Tm, with Si at 1.18 Å beneath it as cut", "Si, with 2 Fe at 1.43 Å beneath it as cut"]}, "method": {"name": "r²SCAN on a slab", "program": "our DFT code", "known_error": "In our r²SCAN tests on four faces of Fe and Ni, work functions were 0.25 to 1.0 eV too low, and Fe's mean surface energy matched measurement; other magnets' are untested."}, "notes": ["The slab was started in the crystal's magnetic order, and no other was tried at the face.", "The surface stress is rough: in our test on one face of a metal, it went from 0.8 to 1.9 N/m with the mesh and the thickness.", "The moments are sizes, for each element's outermost atoms, however deep those lie. Each is within a sphere whose radius is about 0.4 of its atom's shortest bond, so a change in that bond at the face changes the value by that alone.", "The cut breaks 27.5 Tm–Fe (3.23 Å), 27.5 Tm–Si (2.94 Å) and 6.9 Si–Si (2.35 Å) bonds per nm², for the two new faces together.", "The slab's two sides differ, so its energy and stress are their means, and any pair of numbers is in the order of the terminations.", "The slab is bare and stoichiometric. A learned potential (PET-OMat) chose its cut and starting positions, from which r²SCAN relaxed it, with its middle held. A reconstruction may have been missed, and no other thickness was tried.", "The remaining notes are on the crystal's structure and ground state.", "Tm is calculated as trivalent, with its 4f electrons held in the core, so their moment and levels are left out. Its PAW file is pslibrary's, regenerated with an added f projector that was set by agreement with VASP.", "r²SCAN can give a metal moments that are too large, or that the real one lacks, and can choose the wrong order."], "values": {"mean_surface_energy_J_per_m2": 2.06, "work_function_eV": [2.67, 4.62], "mean_tensile_surface_stress_averaged_over_directions_N_per_m": 0.6, "outer_atoms_move_out_from_slab_middle_A": [{"Tm": -0.28}, {"Si": -0.22}], "moment_within_spheres_of_topmost_atoms_μB": [{"Fe": 2.66}, {"Fe": 1.95}], "their_moment_within_spheres_in_the_crystal_μB": [{"Fe": 2.56}, {"Fe": 2.56}]}, "structure": {"cell": {"a": 3.817, "c": 10.414}, "sites": [["Tm", "2a", 0, 0, 0], ["Fe", "4d", 0, 0.5, 0.25], ["Si", "4e", 0, 0, 0.3871]], "relaxed_in": "r²SCAN", "starting_structure": "a calculated one from the Materials Project", "slab": {"atoms": 15, "thickness_A": 15.6, "surface_cell": {"a": 3.82, "b": 3.82, "gamma": 90.0}}}, "ground_state": {"method": "r²SCAN", "program": "our DFT code", "energy_above_hull_meV_per_atom": 0, "magnetic_order_without_4f_moments": "ferromagnetic"}, "notes_on_the_results": {"notes": ["Another cut of this face gives 2.2 J/m²."]}, "run_times": {"this_property": ["The learned potential PET-OMat, first guess at the structure, which DFT may not use (5 atoms): 7 s on 4 vCPUs (AMD EPYC).", "The learned potential PET-OMat, screening and relaxations of candidate slabs, 3 runs (at most 96 atoms): from 33 s (1 face) to 2.1 min (12 faces) on 16 vCPUs (AMD EPYC), summing to 4.0 min.", "Our DFT code, r²SCAN relaxation in a fixed cell, 5 runs (spin-polarised, cell with vacuum): from 46 s (30 atoms, 49 k-points, 5 steps) to 4.5 min (30 atoms, 40 k-points, 6 steps) on 16 vCPUs, summing to 12 min.", "Our DFT code, r²SCAN single point, 9 runs (spin-polarised): from 20 s (5 atoms, 2,925 k-points) to 4.4 min (30 atoms, 75 k-points, cell with vacuum) on 16 vCPUs, summing to 13 min.", "Our DFT code, r²SCAN single point (5 atoms, 2,730 k-points, spin-polarised): 4.4 min on 4 vCPUs (Intel Xeon).", "Together these used 8.1 vCPU-hours.", "These runs were for 5 cuts of its faces together."]}}